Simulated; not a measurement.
{"formula": "In12Sn2Bi7", "space_group": "P-6", "property": "relaxed structure and formation energy", "method": {"name": "r²SCAN+rVV10", "program": "dft"}, "notes": ["DFT took every step of the relaxation. No distortion of lower symmetry was looked for, except any that an order of spins or orbitals brings, so the crystal may be unstable against one.", "The values with spin–orbit coupling rest on a further run, with no atom moved. All the others leave it out.", "The hull is built from a list of measured and predicted phases of these elements, in the same method. Most of those were relaxed by a learned potential and then loosely by DFT, which in a few left the potential's cell as it was.", "Without spin–orbit coupling, which lowers free atoms of Tl, Pb, Bi and Po, the cohesive energy is too high.", "The states at the Fermi level are averaged over about 0.1 eV.", "A label such as In1 counts that element's sites, in the structure's order.", "The formation energy is relative to fcc In, grey Sn and rhombohedral Bi.", "Our list of phases has no other structure of this formula, so none was compared."], "caution": "Some of these results are doubtful; see the notes after them.", "structure": {"cell": {"a": 14.575, "c": 3.291}, "sites": [["In", "3j", 0.1058, 0.4342, 0], ["In", "3j", 0.4351, 0.1327, 0], ["In", "3k", -0.0977, 0.729, 0.5], ["In", "3k", 0.6141, 0.0985, 0.5], ["Sn", "1a", 0, 0, 0], ["Sn", "1d", "1/3", "2/3", 0.5], ["Bi", "1e", "2/3", "1/3", 0], ["Bi", "3j", 0.1332, 0.6619, 0], ["Bi", "3k", 0.1401, -0.08, 0.5]], "relaxed_in": "r²SCAN+rVV10", "before_relaxation": {"source": "a calculated one from the Alexandria database", "space_group": "P-6", "cell": {"a": 14.581, "c": 3.422}, "sites": [["In", "3j", 0.1255, 0.4148, 0], ["In", "3j", 0.4116, 0.2503, 0], ["In", "3k", 0.0354, 0.7791, 0.5], ["In", "3k", 0.5021, 0.0957, 0.5], ["Sn", "1a", 0, 0, 0], ["Sn", "1d", "1/3", "2/3", 0.5], ["Bi", "1e", "2/3", "1/3", 0], ["Bi", "3j", 0.1111, 0.6271, 0], ["Bi", "3k", 0.2126, 0.0227, 0.5]]}}, "values": {"formation_energy_eV_per_atom": 0.077, "energy_above_hull_meV_per_atom": 104, "cohesive_energy_eV_per_atom": 2.61, "band_gap_eV": 0.0, "states_at_fermi_level_per_eV_per_atom": 0.45, "unenhanced_sommerfeld_coefficient_mJ_per_K2_per_mol_of_atoms": 1.05, "density_g_per_cm3": 8.44, "volume_Å3_per_atom": 28.83, "magnetic_order": "none", "formation_energy_with_spin_orbit_eV_per_atom": 0.074, "band_gap_with_spin_orbit_eV": 0.0, "states_at_fermi_level_with_spin_orbit_per_eV_per_atom": 0.41, "dimensions_of_bonding": 3, "is_polar": false, "nearest_neighbours_Å": {"In–In": 3.02, "In–Bi": 3.14, "Sn–Bi": 3.26, "Sn–Sn": 3.29}, "neighbours": {"In1": "3 In (1 at 3.02 and 2 at 3.29 Å) and 4 Bi (1 at 3.14, 1 at 3.15 and 2 at 3.38 Å)", "In2": "7 In at 3.02 to 3.33 Å and 1 Bi at 3.17 Å", "In3": "5 In (1 at 3.10, 2 at 3.19 and 2 at 3.29 Å) and 2 Bi at 3.18 and 3.20 Å", "In4": "5 In (1 at 3.10, 2 at 3.29 and 2 at 3.33 Å) and 4 Bi (2 at 3.39 and 2 at 3.52 Å)", "Sn1": "6 Bi at 3.26 Å and 2 Sn at 3.29 Å", "Sn2": "2 Sn at 3.29 Å and 6 Bi at 3.32 Å", "Bi1": "9 In (3 at 3.17 and 6 at 3.52 Å) and 2 Bi at 3.29 Å", "Bi2 and Bi3": "4 In at 3.14 to 3.39 Å, 2 Bi at 3.29 Å and 2 Sn at 3.26 to 3.32 Å"}, "shortest_distances_of_other_pairs_Å": {"In–Sn": 3.73}, "lowest_mixture_of_other_formulas": [{"formula": "InBi", "space_group": "F-43m", "share_of_atoms": 0.667, "formation_energy_eV_per_atom": -0.04, "structure_is_from": "the Materials Project"}, {"formula": "In", "share_of_atoms": 0.238}, {"formula": "Sn", "share_of_atoms": 0.095}], "energy_above_that_mixture_meV_per_atom": 104, "lower_form_from_a_second_start": {"space_group": "P-6", "cell": {"a": 14.359, "c": 3.379}, "sites": [["In", "3j", 0.1589, 0.4746, 0], ["In", "3j", 0.4048, 0.2382, 0], ["In", "3k", 0.0182, 0.8251, 0.5], ["In", "3k", 0.5248, 0.0978, 0.5], ["Sn", "1a", 0, 0, 0], ["Sn", "1d", "1/3", "2/3", 0.5], ["Bi", "1e", "2/3", "1/3", 0], ["Bi", "3j", 0.0762, 0.6444, 0], ["Bi", "3k", 0.2706, 0.0088, 0.5]]}}, "notes_on_the_results": {"notes": ["The crystal's relaxation moved far from the starting structure.", "Started from a learned potential's guess instead, DFT relaxes the crystal into another form, with space group P-6 and 28.73 Å³ per atom, which is 12 meV per atom lower, and which the energy above the hull doesn't count.", "Neighbours in that form: In1 has 2 Sn at 3.13 Å, 4 Bi (1 at 3.18, 1 at 3.20 and 2 at 3.26 Å) and 2 In at 3.38 Å. In2 has 4 Bi (1 at 3.19, 1 at 3.30 and 2 at 3.33 Å) and 8 In (2 at 3.38, 4 at 3.47 and 2 at 3.65 Å) [anticuboctahedron]. In3 has 2 Sn at 3.14 Å, 4 Bi (1 at 3.25, 2 at 3.53 and 1 at 3.54 Å) and 4 In (2 at 3.38 and 2 at 3.47 Å). In4 has 5 Bi (1 at 3.21, 2 at 3.32 and 2 at 3.40 Å) and 6 In (2 at 3.38, 2 at 3.47 and 2 at 3.65 Å). Sn1 and Sn2 have 6 In at 3.13 to 3.14 Å and 2 Sn at 3.38 Å. Bi1 has 9 In (3 at 3.30 and 6 at 3.40 Å) and 2 Bi at 3.38 Å. Bi2 and Bi3 have 7 In at 3.18 to 3.54 Å and 2 Bi at 3.38 Å. The shortest Sn–Bi distance is 3.92 Å.", "The other values and the later notes are of the crystal, and not of that form.", "The InBi in the mixture lies 13 meV per atom below a measured form, which is in space group P4/nmm (COD 9008957).", "No lower state came from starting with parallel or opposed spins."], "on_the_method": {"known_error": "On compounds with a large volume per atom in our tests, it missed measured formation enthalpies by 0.06 eV per atom and volumes by 1.7% on average. Its competing phases and elements may have used any of our builds. Put on one zero, their energies agreed within 0.13 meV per atom in nine of ten, but about one magnetic run in fifty ended in another state."}}, "run_times": {"relaxation_and_ground_state": ["The learned potential PET-MAD, first guess at the structure, which DFT may not use (21 atoms): 22 s on 4 vCPUs (Intel Xeon).", "r²SCAN+rVV10 single point, 17 runs: from 6 s (21 atoms, 90 k-points, light settings) to 3.4 min (42 atoms, 88 k-points, spin-polarised, light settings) on 16 vCPUs, summing to 14 min.", "r²SCAN+rVV10 relaxation, 5 runs (21 atoms): from 73 s (32 k-points, 18 steps) to 3.0 min (224 k-points, 9 steps) on 16 vCPUs (Intel Xeon), summing to 10 min.", "r²SCAN+rVV10 single point with band energies (21 atoms, 108 k-points, bands at 83 k-points): 27 s on 16 vCPUs (AMD EPYC).", "r²SCAN+rVV10 single point with density of states (21 atoms, 36 k-points, 288-point k-mesh for the density of states): 26 s on 16 vCPUs (Intel Xeon).", "r²SCAN+rVV10+SOC single point with density of states (21 atoms, 36 k-points, 288-point k-mesh for the density of states): 1.9 min on 16 vCPUs (Intel Xeon).", "Together these used 7.2 vCPU-hours."]}}